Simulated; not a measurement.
{"formula": "Hf2MnPt", "space_group": "P4/mmm", "property": "electric field gradients and quadrupole couplings", "method": {"name": "r²SCAN", "program": "dft", "known_error": "These runs use's own PAW data, which differ from the ground state's."}, "notes": ["The gradients are for atoms at rest. Vzz is the tensor's principal value of largest size. A coupling is the size of eQVzz/h, for the isotope's tabulated quadrupole moment Q (Stone, IAEA, INDC(NDS)-0833, 2021).", "Spin–orbit coupling is left out, which can move the gradients at and beside Hf and Pt. In our tests it moved some heavy elements' by next to nothing, and Bi's in Bi₂Se₃ by over half.", "We haven't compared a gradient at Pt with measurement, so the known error doesn't cover it."], "caution": "Some of these results are doubtful; see the notes after them.", "structure": {"cell": {"a": 3.261, "c": 6.327}, "sites": [["Hf", "2g", 0, 0, 0.2375], ["Mn", "1c", 0.5, 0.5, 0], ["Pt", "1d", 0.5, 0.5, 0.5]], "relaxed_in": "r²SCAN", "starting_structure": "a calculated one from the Alexandria database"}, "values": {"sites": {"Hf": {"Vzz_1e21_V_per_m2": 5.02, "asymmetry": 0.0, "isotope": "177Hf", "quadrupole_coupling_size_MHz": 409, "highest_NQR_line_MHz": 87.6}, "Mn": {"Vzz_1e21_V_per_m2": 1.97, "asymmetry": 0.0, "isotope": "55Mn", "quadrupole_coupling_size_MHz": 15.7, "highest_NQR_line_MHz": 4.72}, "Pt": {"Vzz_1e21_V_per_m2": -20.1, "asymmetry": 0.0, "Vzz_axis": "along c (towards a neighbouring Mn)"}}}, "ground_state": {"method": "r²SCAN", "program": "dft", "energy_above_hull_meV_per_atom": 94, "magnetic_order": "none"}, "notes_on_the_results": {"notes": ["By Löwdin's projections in the DFT code, Pt's d orbitals hold 8.89 electrons, and dxy + dx²−y² − (dxz + dyz)/2 − dz² is +0.07, with z along the axis of Vzz. These counts move charge from anions to cations, so they compare only between sites with like neighbours, and to about 0.03 electron. A positive imbalance makes Vzz more positive, but uneven p orbitals, which aren't counted, often outweigh it.", "The gradient at Pt is what is left of large parts that cancel.", "At Hf and Mn, a coarser mesh of k-points may change the gradient by up to a quarter, or by 0.04 × 10²¹ V/m² where it is small."]}, "run_times": {"this_property": ["r²SCAN single point with electric field gradients (4 atoms, 14,976 k-points): 78 s on 4 vCPUs (AMD EPYC).", "r²SCAN single point with electric field gradients on a coarser k-mesh as a check (4 atoms, 5,776 k-points): 31 s on 4 vCPUs (Intel Xeon).", "r²SCAN single point (4 atoms, 3,150 k-points): 30 s on 4 vCPUs (AMD EPYC).", "Together these used 9.3 vCPU-minutes."]}}